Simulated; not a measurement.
{"formula": "MgRh2SnO6", "space_group": "R3", "property": "surface energy and band edges", "of": {"face": "(1 0 -1 1)", "terminations": ["Mg, with O at 0.40 Å and O at 0.82 Å beneath it as cut", "O, with Rh at 0.43 Å, O at 0.88 Å, O at 1.31 Å and Sn at 1.71 Å beneath it as cut"]}, "method": {"name": "r²SCAN on a slab", "program": "dft"}, "notes": ["The cut breaks 11.8 Mg–O (2.03 to 2.15 Å) and 11.8 Rh–O (2.06 Å) bonds per nm², for the two new faces together.", "The slab's two sides differ, so its energy and stress are their means, and any pair of numbers is in the order of the terminations.", "The slab is bare and stoichiometric. A learned potential (PET-OMat) chose its cut.", "The values leave out spin–orbit coupling.", "The remaining notes are on the crystal's structure and ground state.", "In our tests on compounds of Rh, Ir, Pd, Pt or Au with oxygen or a halogen, the gap in r²SCAN was typically 30 to 50% narrower than HSE06's, which may itself be too wide."], "caution": "Some of these results are doubtful; see the notes after them.", "structure": {"cell": {"a": 5.208, "c": 13.91}, "sites": [["Mg", "3a", 0, 0, 0], ["Rh", "3a", 0, 0, 0.2031], ["Rh", "3a", 0, 0, 0.7028], ["Sn", "3a", 0, 0, 0.5009], ["O", "9b", 0.0363, 0.6701, 0.2721], ["O", "9b", 0.0356, 0.3656, 0.7731]], "relaxed_in": "r²SCAN", "starting_structure": "a calculated one from the Alexandria database", "slab": {"atoms": 50, "thickness_A": 21.5, "surface_cell": {"a": 5.21, "b": 5.53, "gamma": 118.1}}}, "values": {"mean_surface_energy_J_per_m2": null, "ionisation_energy_eV": null, "electron_affinity_eV": null}, "ground_state": {"method": "r²SCAN", "program": "dft", "energy_above_hull_meV_per_atom": 19, "magnetic_order": "none"}, "notes_on_the_results": {"notes": ["As cut, the slab has an electric field inside, from a polar cut or from charge that passes between its sides, and it wasn't relaxed. Another termination of this face needn't have one. Such a field tilts a slab's levels, and makes its energy depend on its thickness. So its figures are unreliable, and none is given as a value."], "on_the_method": {"known_error": "None applies, since it gives no value."}}, "run_times": {"this_property": ["The learned potential PET-OMat, first guess at the structure, which DFT may not use (10 atoms): 4 s on 4 vCPUs (AMD EPYC).", "The learned potential PET-OMat, screening and relaxations of candidate slabs, 3 runs (at most 128 atoms): from 1.8 min (1 face) to 8.8 min (14 faces) on 16 vCPUs, summing to 12 min.", "r²SCAN single point, 26 runs: from 15 s (20 atoms, 72 k-points) to 15 min (100 atoms, 66 k-points, cell with vacuum) on 16 vCPUs (Intel Xeon), summing to 74 min.", "r²SCAN single point, 5 runs: from 16 s (10 atoms, 112 k-points) to 54 s (20 atoms, 72 k-points) on 4 vCPUs (Intel Xeon), summing to 2.5 min.", "r²SCAN relaxation in a fixed cell, 9 runs (cell with vacuum): from 14 s (30 atoms, 16 k-points, 7 steps) to 11 min (100 atoms, 28 k-points, 8 steps) on 16 vCPUs (Intel Xeon), summing to 22 min.", "r²SCAN single point with band energies (50 atoms, 110 k-points, bands at 38 k-points, cell with vacuum): 5.4 min on 16 vCPUs (Intel Xeon).", "r²SCAN single point with band energies, 2 runs (10 atoms, bands at 1 k-point): 9 s (98 k-points) and 9 s (4×4×4 k-mesh) on 4 vCPUs (Intel Xeon).", "HSE06 single point with band energies (10 atoms, 98 k-points, bands at 4 k-points): 24 s on 16 vCPUs (Intel Xeon).", "HSE06 single point, 3 runs (cell with vacuum): from 1.9 min (30 atoms, 16 k-points) to 7.8 min (60 atoms, 12 k-points) on 16 vCPUs (Intel Xeon), summing to 12 min.", "Together these used 34 vCPU-hours.", "These runs were for 6 cuts of its faces together."]}}